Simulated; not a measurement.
{"formula": "K2UO4", "space_group": "I4/mmm", "property": "Seebeck coefficient against doping and temperature", "of": {"carriers": "holes"}, "method": {"name": "Boltzmann equation at a constant relaxation time, on HSE06's bands with spin–orbit coupling, as our own script fitted them to its levels and r²SCAN's", "program": "The DFT code and BoltzTraP2 26.3.1", "known_error": "In our only tests with gaps over 1 eV in r²SCAN, on three oxides and TiCoSb, whose gaps reach 2.2 eV, it fell short of all 14 measured coefficients, typically by a third."}, "notes": ["BoltzTraP2 interpolated the bands from 141 k-points that symmetry leaves distinct, and misses further points near the edges by about 1 meV.", "Each mass is that of one parabolic band with as many holes and the same conductivity or Seebeck coefficient.", "While one sign of carrier conducts, the coefficient depends on how the relaxation time changes with energy, and not on its length. The second set of values has scattering in proportion to the density of states, which in doped crystals missed measurements by more, nearly always falling short, and sometimes had the wrong sign.", "Doping only moves the Fermi level in the static crystal's bands, which is crude at 10²¹ per cm³. Phonon drag and polarons are left out, and whether the crystal can be so doped or so heated isn't calculated.", "The remaining notes are on the crystal's structure and ground state.", "Where empty 5f levels set the gap, that in r²SCAN can be far narrower than a hybrid functional's, and we haven't tested it against measurement.", "With spin–orbit coupling a gap in r²SCAN is usually too narrow, so it needn't be nearer the real one than the gap without."], "caution": "Some of these results are doubtful; see the notes after them.", "values": {"net_doping_per_cm3": [1e+18, 1e+19, 1e+20, 1e+21], "seebeck_coefficient_microvolt_per_K": {"300 K": [680, 482, 286, 102], "600 K": [748, 550, 352, 156], "900 K": [783, 585, 386, 189]}, "seebeck_coefficient_with_scattering_by_density_of_states_microvolt_per_K": {"300 K": [619, 422, 239, 92], "600 K": [721, 523, 327, 141], "900 K": [762, 564, 366, 171]}, "seebeck_coefficient_by_axis_microvolt_per_K": {"a": {"300 K": [682, 484, 289, 103], "600 K": [749, 551, 353, 156], "900 K": [784, 585, 387, 189]}, "c": {"300 K": [570, 372, 176, -5], "600 K": [633, 435, 236, 33], "900 K": [674, 475, 277, 82]}}, "conductivity_over_relaxation_time_1e18_per_ohm_m_s": {"300 K": [0.014, 0.14, 1.4, 14], "600 K": [0.014, 0.14, 1.4, 14], "900 K": [0.014, 0.14, 1.4, 13]}, "conductivity_over_relaxation_time_by_axis_1e18_per_ohm_m_s": {"a": {"300 K": [0.02, 0.2, 2.0, 22], "600 K": [0.021, 0.21, 2.1, 21], "900 K": [0.02, 0.2, 2.0, 20]}, "c": {"300 K": [0.001, 0.01, 0.084, 0.25], "600 K": [0.00042, 0.0041, 0.038, 0.18], "900 K": [0.00024, 0.0024, 0.022, 0.13]}}, "fermi_level_below_the_valence_band_top_eV": {"300 K": [-0.13, -0.07, -0.01, 0.09], "600 K": [-0.32, -0.2, -0.08, 0.07], "900 K": [-0.53, -0.35, -0.17, 0.04]}, "conductivity_mass_in_electron_masses": {"300 K": [2.0, 2.0, 2.0, 1.9], "600 K": [2.0, 2.0, 2.0, 2.0], "900 K": [2.1, 2.1, 2.1, 2.1]}, "seebeck_mass_in_electron_masses": {"300 K": [4.2, 4.2, 4.2, 3.7], "600 K": [3.6, 3.6, 3.6, 3.2], "900 K": [3.1, 3.1, 3.1, 2.9]}, "highest_power_factor_over_relaxation_time_1e10_W_per_m_K2_s": {"300 K": 17, "600 K": 34, "900 K": 48}, "doping_at_that_power_factor_per_cm3": {"300 K": 5e+20, "600 K": 9e+20, "900 K": 1e+21}, "seebeck_coefficient_at_that_power_factor_microvolt_per_K": {"300 K": 155, "600 K": 168, "900 K": 189}, "gap_of_these_bands_eV": 3.2}, "structure": {"cell": {"a": 4.34, "c": 13.2}, "sites": [["K", "4e", 0, 0, 0.3491], ["U", "2a", 0, 0, 0], ["O", "4c", 0, 0.5, 0], ["O", "4e", 0, 0, 0.146]], "relaxed_in": "r²SCAN", "starting_structure": "a measured one from the Crystallography Open Database"}, "ground_state": {"method": "r²SCAN", "program": "dft", "energy_above_hull_meV_per_atom": 0, "magnetic_order": "none"}, "notes_on_the_results": {"notes": ["The bands are r²SCAN's, corrected by a fit to HSE06's own levels at 48 k-points. Near the edges the fit misses a point that is left out of it by about 6 meV, on average.", "The bands have a gap of 3.20 eV, against a gap of 1.67 eV in r²SCAN with spin–orbit coupling. HSE06 places f bands only roughly, so these results would be unreliable if the narrow f bands of U lay near a band edge, which this calculation doesn't tell.", "Within 0.3 eV of their top, the valence bands have maxima at the zone-boundary point k = (0, 0, 1) (one valley) and at the zone-boundary point k = (0, 0, 1) (one valley, 0.03 eV lower). Here k is in the reciprocal axes of the conventional cell. Valleys with a barrier of under 15 meV between them count as one.", "The values without an axis are for grains of all orientations side by side. It can conduct under 5% as well along c as it does at best, so the coefficient there is of little use.", "The highest power factor is sought among the dopings of 10¹⁷ to 10²¹ per cm³ that give the coefficient the carriers' own sign, and leave the Fermi level within 0.5 eV of the gap. At 900 K it is still rising at one of those limits."]}, "run_times": {"this_property": ["r²SCAN+SOC single point with band energies, 3 runs (7 atoms, 72 k-points): from 6 s (bands at 46 k-points) to 17 s (bands at 83 k-points) on 16 vCPUs, summing to 31 s.", "r²SCAN+SOC single point with band energies, 2 runs (7 atoms, 72 k-points): 7 s (bands at 12 k-points) and 8 s (bands at 14 k-points) on 4 vCPUs (AMD EPYC 9R45).", "Gaussian-process model of a hybrid's correction to the bands, 3 runs: 1 s each on 4 vCPUs (Intel Xeon), summing to 3 s.", "HSE06+SOC single point with band energies, 2 runs (7 atoms, 75 k-points, light settings): 3.9 min (bands at 20 k-points) and 6.2 min (bands at 16 k-points) on 16 vCPUs.", "BoltzTraP2, band interpolation and Boltzmann transport (7 atoms, 7 bands, 141 irreducible k-points): 6 s on 4 vCPUs (Intel Xeon).", "BoltzTraP2, band interpolation and search for valleys (7 atoms, 7 bands, 141 irreducible k-points): 4 s on 4 vCPUs (Intel Xeon).", "Together these used 2.8 vCPU-hours."]}}